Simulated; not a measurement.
{"formula": "W2CrFe3", "space_group": "R-3m", "property": "relaxed structure and formation energy", "method": {"name": "r²SCAN", "program": "dft", "known_error": "On magnetic metals in our tests, it missed measured formation enthalpies by 0.08 eV per atom and volumes by 2% on average. Its competing phases and elements may have used any of our builds. Put on one zero, their energies agreed within 0.13 meV per atom in nine of ten, but about one magnetic run in fifty ended in another state."}, "notes": ["A learned potential took the relaxation's first steps, and DFT finished it. No distortion of lower symmetry was looked for, except any that an order of spins or orbitals brings, so the crystal may be unstable against one.", "The values with spin–orbit coupling rest on a further run, with no atom moved and the spins started along c. All the others leave it out.", "The hull is built from a list of measured and predicted phases of these elements, in the same method. Most of those were relaxed by a learned potential and then loosely by DFT, which in a few left the potential's cell as it was.", "In our tests the cohesive energies of 22 transition metals missed by 0.4 eV per atom on average, and a compound carries its elements' errors in proportion.", "The states at the Fermi level are averaged over about 0.1 eV.", "The formation energy is relative to bcc W, antiferromagnetic bcc Cr and ferromagnetic bcc Fe.", "Our list of phases has no other structure of this formula, so none was compared.", "r²SCAN puts the magnetic metals Cr, Fe and Co too low in energy beside many of their compounds, so one that has been made can seem unstable, most of all where that element is among its competing phases. In our tests, the formation energies of CoSb, Co₂P, Zr₂Co, HfCo₂, FeGe, FeSi and Cr₃Si lay about 0.1 to 0.2 eV per atom above measured ones, but those of Pt's alloys with Cr or Fe (CrPt₃, FePt, FePt₃ and Fe₃Pt) lay about as far below.", "r²SCAN can give a metal moments that are too large, or that the real one lacks, and can choose the wrong order."], "structure": {"cell": {"a": 4.75, "c": 11.647}, "sites": [["W", "6c", 0, 0, 0.3731], ["Cr", "3a", 0, 0, 0], ["Fe", "9d", 0.5, 0, 0.5]], "relaxed_in": "r²SCAN", "before_relaxation": {"source": "a calculated one from the Alexandria database", "space_group": "R-3m", "cell": {"a": 4.764, "c": 11.368}, "sites": [["W", "6c", 0, 0, 0.3759], ["Cr", "3a", 0, 0, 0], ["Fe", "9d", 0.5, 0, 0.5]]}}, "values": {"formation_energy_eV_per_atom": 0.196, "energy_above_hull_meV_per_atom": 196, "cohesive_energy_eV_per_atom": 5.37, "band_gap_eV": 0.0, "states_at_fermi_level_per_eV_per_atom": 1.3, "unenhanced_sommerfeld_coefficient_mJ_per_K2_per_mol_of_atoms": 3.06, "density_g_per_cm3": 12.85, "volume_Å3_per_atom": 12.64, "magnetic_order": "antiferromagnetic", "kind_of_order_is_decided_in_this_method": true, "net_moment_μB_per_formula_unit": 0.0, "formation_energy_with_spin_orbit_eV_per_atom": 0.201, "band_gap_with_spin_orbit_eV": 0.0, "states_at_fermi_level_with_spin_orbit_per_eV_per_atom": 1.22, "dimensions_of_bonding": 3, "is_polar": false, "nearest_neighbours_Å": {"Fe–Fe": 2.37, "Cr–Fe": 2.38, "W–Fe": 2.77}, "neighbours": {"W": "9 Fe (3 at 2.77 and 6 at 2.80 Å), 3 Cr at 2.78 Å and 4 W (3 at 2.89 and 1 at 2.95 Å)", "Cr": "6 Fe at 2.38 Å and 6 W at 2.78 Å [icosahedron]", "Fe": "4 Fe at 2.37 Å, 2 Cr at 2.38 Å and 6 W (2 at 2.77 and 4 at 2.80 Å) [icosahedron]"}, "lowest_mixture_of_other_formulas": [{"formula": "Fe", "share_of_atoms": 0.5}, {"formula": "W", "share_of_atoms": 0.333}, {"formula": "Cr", "share_of_atoms": 0.167}], "energy_above_that_mixture_meV_per_atom": 196}, "run_times": {"relaxation_and_ground_state": ["The learned potential PET-OMat, first guess at the structure, which DFT may not use (6 atoms): 9 s on 4 vCPUs (AMD EPYC).", "r²SCAN single point (6 atoms, 5×5×5 k-mesh, spin-polarised): 52 s on 4 vCPUs (AMD EPYC).", "r²SCAN relaxation, 4 runs (spin-polarised): from 18 s (12 atoms, 256 k-points, 7 steps) to 45 s (12 atoms, 240 k-points, 7 steps) on 16 vCPUs (AMD EPYC), summing to 1.7 min.", "r²SCAN single point, 12 runs: from 8 s (6 atoms, 8×8×8 k-mesh, light settings) to 45 s (12 atoms, 256 k-points, spin-polarised, light settings) on 4 vCPUs (AMD EPYC), summing to 4.7 min.", "r²SCAN single point, 6 runs (12 atoms, spin-polarised): from 16 s (784 k-points) to 30 s (256 k-points, light settings) on 16 vCPUs (AMD EPYC), summing to 2.2 min.", "r²SCAN single point with band energies (12 atoms, 784 k-points, bands at 154 k-points, spin-polarised): 30 s on 16 vCPUs (AMD EPYC).", "r²SCAN single point with density of states (12 atoms, 108 k-points, 864-point k-mesh for the density of states, spin-polarised): 14 s on 16 vCPUs (AMD EPYC).", "r²SCAN+SOC single point with density of states (12 atoms, 108 k-points, 864-point k-mesh for the density of states): 38 s on 16 vCPUs (AMD EPYC).", "Together these used 1.8 vCPU-hours."]}}